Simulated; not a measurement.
{"formula": "HgH", "space_group": "Fddd", "property": "plasma frequency and Fermi velocity", "method": {"name": "r²SCAN+rVV10", "program": "The DFT code and BoltzTraP2 26.3.1", "known_error": "In our tests on 28 metals, its plasma frequencies missed the measured ones by 13% in the median and were mostly too high, most of all in the magnets Fe and FeSn, at 1.7 and 2.6 times the measured."}, "notes": ["BoltzTraP2 interpolated the bands from 1897 irreducible k-points. The sums over the Fermi surface are at 300 K, without spin–orbit coupling. The plasma frequency is Drude's, unscreened. All electrons are taken to have one mean free path λ, which isn't calculated. Correlations that make electrons heavier are left out."], "caution": "Some of these results are doubtful; see the notes after them.", "structure": {"origin_choice": 2, "cell": {"a": 3.23, "b": 5.739, "c": 34.9}, "sites": [["Hg", "16g", 0.125, 0.125, 0.2912], ["H", "16e", 0.5094, 0.125, 0.125]], "relaxed_in": "r²SCAN+rVV10", "starting_structure": "a calculated one from the Alexandria database"}, "values": {"plasma_frequency_eV": 1.51, "rms_fermi_velocity_1e5_m_per_s": 4.74, "resistivity_times_mean_free_path_1e-16_ohm_m2": 127, "lowest_plasma_frequency_eV": 0.06, "highest_plasma_frequency_eV": 2.21, "resistivity_times_mean_free_path_along_best_axis_1e-16_ohm_m2": 62.4, "resistivity_times_mean_free_path_along_worst_axis_1e-16_ohm_m2": null}, "ground_state": {"method": "r²SCAN+rVV10", "program": "dft", "energy_above_hull_meV_per_atom": 91, "magnetic_order": "none"}, "notes_on_the_results": {"notes": ["The plasma frequency is 2.21 eV along a, 1.40 along b and 0.06 along c, with a root mean square of 1.51. On their own k-mesh, these sums have 0.078 states per eV and atom at the Fermi level.", "The resistivity times λ is 62.4 × 10⁻¹⁶ Ω m² along a, 133 along b and 29000 along c, with a harmonic mean of 127. A product of over 999 isn't given as a value, since it is only rough, and the k-mesh's noise can make it far too low.", "A plasma frequency under 0.2 eV may be mostly the k-mesh's noise."]}, "run_times": {"this_property": ["r²SCAN+rVV10 single point with band energies, 8 runs (8 atoms, 576 k-points): from 9 s (bands at 282 k-points) to 17 s (bands at 949 k-points) on 16 vCPUs (Intel Xeon), summing to 98 s.", "BoltzTraP2, band interpolation and Boltzmann transport, 4 runs (8 atoms, 4 bands): from 3 s (128 irreducible k-points) to 20 s (1,897 irreducible k-points) on 4 vCPUs (AMD EPYC), summing to 35 s.", "Together these used 28 vCPU-minutes."]}}